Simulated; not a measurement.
{"formula": "BiB3O6", "space_group": "Pca2_1", "property": "point defect", "of": {"defect": "Be on B's site", "site": ["B", "4a", 0.0016, 0.8245, 0.0808]}, "method": {"name": "HSE06 supercell at one k-point, with the atoms held where r²SCAN left them after a search in PBEsol, and corrected for its size", "program": "VASP 6.6.1, with our DFT code for the band gap and the permittivities, and pydefect 0.10.1 for the correction", "known_error": "Only two deep acceptors' levels were checked, which were 0.06 and 0.13 eV deeper than measured; it binds localised holes less deeply than our study in r²SCAN, by up to 2 eV in the widest gaps."}, "notes": ["This Be has no valence electron left to give once the defect's charge is −1, so at +1 the further holes are on the host's atoms. Only the nearest neighbours are listed, so longer bonds may be left out.", "In such a compound of Bi, HSE06's gap may be too wide as well as too narrow, and the levels' depths err with it.", "The remaining notes are on the crystal's structure and ground state.", "With spin–orbit coupling a gap in r²SCAN is usually too narrow, so it needn't be nearer the real one than the gap without."], "caution": "Some of these results are doubtful; see the notes after them.", "structure": {"cell": {"a": 18.464, "b": 4.461, "c": 4.288}, "sites": [["Bi", "4a", 0.1622, 0.1548, 0], ["B", "4a", 0.0016, 0.8245, 0.0808], ["B", "4a", 0.0723, 0.6717, 0.5529], ["B", "4a", 0.2128, 0.634, 0.5298], ["O", "4a", 0.0181, 0.8722, 0.7263], ["O", "4a", 0.0602, 0.3617, 0.628], ["O", "4a", 0.0679, 0.7365, 0.2231], ["O", "4a", 0.1458, 0.7572, 0.6621], ["O", "4a", 0.2116, 0.3093, 0.5374], ["O", "4a", 0.2244, 0.7466, 0.2114]], "relaxed_in": "r²SCAN", "starting_structure": "a calculated one from the Materials Project"}, "values": {"host_band_gap_eV": 5.37, "stable_charges": null, "transition_levels": [{"charges": "+1/0", "above_valence_band_eV": null, "below_conduction_band_eV": null}, {"charges": "0/-1", "above_valence_band_eV": null, "below_conduction_band_eV": null}]}, "ground_state": {"method": "r²SCAN", "program": "our DFT code", "energy_above_hull_meV_per_atom": 0, "magnetic_order": "none"}, "notes_on_the_results": {"notes": ["Charges from +1 to −1 were calculated, in a supercell of 160 atoms whose images lie 8.9 Å apart. There, at one mean-value k-point, away from Γ, VASP relaxed eleven defect structures with PBEsol, and then, with r²SCAN, the best at each charge that the defect held. A relaxation stops, often at its first step in the second functional, once it is predicted to gain under 4 meV more in the first or 8 meV in the second, and that gain is counted. One that runs out of steps may have up to 50 meV left. The size correction (after Kumagai and Oba) uses a static permittivity of 16 to 27 by axis. Of three sites it is on the one that is lowest at a charge of −1, by 0.24 and 0.37 eV in PBEsol. Its other charges were started only there, and on another site its levels may differ.", "VASP then ran HSE06 on three of the defect's structures and on the perfect cell, with the atoms held. Those are the states that were stable in r²SCAN or might become so, and the hybrid hasn't tested any other charge. The valence-band top is the perfect cell's highest level, moved by r²SCAN's step from its k-point to the true top, and the gap of 5.4 eV is HSE06's by our DFT code. These values leave out spin–orbit coupling, which narrows the ground state's gap by 1.05 eV.", "As the Fermi level rises through the gap, the defect's charge seems to go from +1 to 0, then −1. (+1/0) isn't settled: at a charge of 0, the study in r²SCAN, with self-interaction taken out, traps its hole, and the hybrid binds it less than that study does, and by under 0.6 eV if at all, on a structure from that study. The charge of +1 may not be stable at all, since the state at a charge of 0 may lie lower. (0/−1) isn't settled: at a charge of 0, the study in r²SCAN, with self-interaction taken out, traps its hole, and the hybrid binds it less than that study does, and by under 0.6 eV if at all, on a structure from that study. Whatever that state's energy, the charges +1 and −1 cross 0.46 eV above the valence-band top and 4.92 eV below the conduction-band bottom, so the acceptor level is at least that deep.", "Counting from the valence-band top, the study from r²SCAN's energies, in the same gap, has (0/−1) at 1.00 eV. That study's energy at a charge of 0 isn't plain r²SCAN's, whose self-interaction tends to spread a carrier. The trapped hole's energy is taken from its orbital, as calculated in the same structure without that carrier.", "At a charge of −1, it has 4 O at 1.56 to 1.65 Å, where B had 4 O at 1.42 to 1.56 Å. At a charge of +1, it has 4 O at 1.53 to 1.62 Å, where B had 4 O at 1.42 to 1.56 Å, and lies 0.3 Å off the site, and two O have formed a bond of 1.55 Å.", "At a charge of +1, HSE06 leaves a force of 0.9 eV/Å, net of any in the perfect cell, on an atom, so that state might gain up to some tenths of an eV by relaxing. With self-interaction taken out, the study in r²SCAN traps a hole 1.00 eV from the valence-band top, at a charge of 0. Methods can differ by half an eV or more on such a carrier, even on one structure.", "These further numbers aren't settled. A state at a charge of 0 isn't counted, since a carrier is bound less than in r²SCAN with its self-interaction taken out. If it is counted, then by HSE06's own states, at +1, 0 and −1, (+1/0) lies 0.40 eV above the valence-band top, and (0/−1) lies 0.51 eV above the valence-band top.", "No starting structure put a second hole into the first one's distortion, so a state with two may lie lower than any here, which would deepen its level or add one.", "The remaining notes are on the crystal's structure and ground state.", "Without spin–orbit coupling, a wide gap in r²SCAN of an oxide of Bi is typically within about 10% of the measured edge of absorption."]}, "run_times": {"this_property": ["Our DFT code, r²SCAN single point (40 atoms, 30 k-points): 19 s on 4 vCPUs (AMD EPYC).", "Our DFT code, HSE06 single point with band energies (40 atoms, 18 k-points, bands at 5 k-points): 3.0 min on 16 vCPUs (AMD EPYC).", "Our DFT code, r²SCAN single point with band energies (40 atoms, 50 k-points, bands at 4 k-points): 15 s on 16 vCPUs (AMD EPYC).", "Our DFT code, r²SCAN DFPT Γ-point phonons, permittivity and Born charges with their ground state (40 atoms, 30 k-points, further k-points of its own for the field's response): 2.3 min on 16 vCPUs (AMD EPYC).", "pydefect, finite-size charge corrections, 21 runs: 2 to 16 s each on 4 vCPUs (AMD EPYC), summing to 1.8 min.", "Its runs, timed or not, include those on the perfect crystal, and the semilocal search for the defect's structures."]}}